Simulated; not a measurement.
{"formula": "CsYSnI6", "space_group": "P312", "property": "spin–orbit splittings at the band edges", "method": {"name": "r²SCAN with spin–orbit coupling", "program": "dft", "known_error": "In our tests on 11 semiconductors with no atom heavier than tellurium, r²SCAN's split-off energies were typically 5% under the measured ones (in Carrier and Wei, arXiv:cond-mat/0403409), while its gaps are usually too narrow, and its spin splittings have had only one test against measurement (Sakano et al., arXiv:1205.3005)."}, "notes": ["The bands, and so the gap, were made self-consistent with spin–orbit coupling, with no atom moved.", "Coordinates of k are in the reciprocal axes of the conventional cell.", "The remaining notes are on the crystal's structure and ground state.", "The gap of a halide in r²SCAN+rVV10 is typically 25 to 35% too narrow, by our tests.", "With spin–orbit coupling a gap in r²SCAN+rVV10 is usually too narrow, so it needn't be nearer the real one than the gap without."], "values": {"r²SCAN_gap_without_the_coupling_eV": 2.98, "r²SCAN_gap_with_the_coupling_eV": 2.75, "valence_top_at": "near k = (0.67, −0.33, 0.33)", "conduction_bottom_at": "near k = (0.67, −0.33, 0.25)", "valence_spin_splitting_meV": 120, "conduction_spin_splitting_meV": 150}, "structure": {"cell": {"a": 8.068, "c": 7.876}, "sites": [["Cs", "1a", 0, 0, 0], ["Y", "1d", "1/3", "2/3", 0.5], ["Sn", "1f", "2/3", "1/3", 0.5], ["I", "6l", 0.0121, 0.3879, 0.2709]], "relaxed_in": "r²SCAN+rVV10", "starting_structure": "a calculated one from the Alexandria database"}, "ground_state": {"method": "r²SCAN+rVV10", "program": "dft", "energy_above_hull_meV_per_atom": 44, "magnetic_order": "none"}, "notes_on_the_results": {"notes": ["Without the coupling, neither edge is a threefold level that lies clear of the other bands, so no split-off energy is given.", "Spins at the valence edge: the band's two branches lie 116 meV apart, with their spins along [0 0 1]. The edge is a valley away from the k-points at which time reversal makes them meet, so it has no linear coefficient. Of such points the band comes nearest to the edge at L, 133 meV lower, near which its branches part by 2αk, with α of 0.53 eV Å along [0 3 −1], 0.32 along [2 1 0], and 0.08 at right angles to both.", "Spins at the conduction edge: the band's two branches lie 152 meV apart, with their spins along [0 0 1]. The edge is a valley away from the k-points at which time reversal makes them meet, so it has no linear coefficient. Of such points the band comes nearest to the edge at A, 157 meV higher, near which its branches part by 2αk, with α of 0.13 eV Å across [0 0 1] and 0.07 along it."]}, "run_times": {"this_property": ["r²SCAN single point, 2 runs (9 atoms): 16 s (3×3×3 k-mesh) and 36 s (5×5×5 k-mesh) on 4 vCPUs (Intel Xeon).", "r²SCAN single point with band energies, 2 runs (9 atoms, 3×3×3 k-mesh): 20 s (bands at 14 k-points) and 48 s (bands at 40 k-points) on 4 vCPUs (Intel Xeon).", "r²SCAN single point with band energies (9 atoms, 3×3×3 k-mesh, bands at 63 k-points): 27 s on 16 vCPUs (Intel Xeon).", "r²SCAN+SOC single point with band energies (9 atoms, 3×3×3 k-mesh, with a search for the band edges over many further k-points): 64 s on 16 vCPUs (Intel Xeon).", "Together these used 32 vCPU-minutes."]}}